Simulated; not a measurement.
{"formula": "TiPdCuZn", "space_group": "F-43m", "property": "Bader charges", "method": {"name": "r²SCAN, with Bader's analysis of the density", "program": "our DFT code", "known_error": "In our tests on over 100 crystals, our DFT code's and VASP's mean charges of an element differed by 0.01 e in the median, and by about 0.3 e at most, in perchlorates, where our DFT code's match a calculation with all the electrons."}, "notes": ["A Bader charge is not an oxidation state: in a salt it's usually smaller, and in an alloy it also counts how the atoms share the space.", "Our own script averages the atoms' charges, and gives any maximum of the density on a bond between two like atoms of a non-metal or metalloid to those atoms.", "Electrons between the atoms, as in an electride, count as an atom's unless the density has a maximum there."], "structure": {"cell": {"a": 6.075}, "sites": [["Ti", "4a", 0, 0, 0], ["Pd", "4c", 0.25, 0.25, 0.25], ["Cu", "4d", 0.75, 0.75, 0.75], ["Zn", "4b", 0.5, 0.5, 0.5]], "relaxed_in": "r²SCAN", "starting_structure": "a calculated one from the Open Quantum Materials Database"}, "values": {"mean_charges_e": {"Ti": 1.47, "Pd": -1.12, "Cu": -0.46, "Zn": 0.11}, "mean_basin_volumes_Å3": {"Ti": 9.9, "Pd": 19.0, "Cu": 14.3, "Zn": 12.8}}, "ground_state": {"method": "r²SCAN", "program": "our DFT code", "energy_above_hull_meV_per_atom": 43, "magnetic_order": "none"}, "run_times": {"this_property": ["Our DFT code, r²SCAN single point with Bader charges (4 atoms, 16×16×16 k-mesh): 20 s on 4 vCPUs (AMD EPYC)."]}}